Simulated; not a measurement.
{"formula": "C40H32N2O2", "space_group": "C2", "property": "Bader charges", "method": {"name": "r²SCAN+rVV10, with Bader's analysis of the density", "program": "our DFT code", "known_error": "In our tests on over 100 crystals, our DFT code's and VASP's mean charges of an element differed by 0.01 e in the median, and by about 0.3 e at most, in perchlorates, where our DFT code's match a calculation with all the electrons."}, "notes": ["Sites are numbered by element in the order of the structure's list, and are given only where an element's atoms differ by 0.05 e or more.", "A Bader charge is not an oxidation state: in a salt it's usually smaller, and in an alloy it also counts how the atoms share the space.", "Our own script averages the atoms' charges, and gives any maximum of the density on a bond between two like atoms of a non-metal or metalloid to those atoms.", "The remaining notes are on the crystal's structure and ground state.", "In a crystal of molecules, the gap in r²SCAN+rVV10 was typically 35 to 45% narrower than by G₀W₀ in our tests."], "structure": {"cell": {"a": 14.45, "b": 10.435, "c": 9.559, "beta": 99.45}, "sites": [["C", "4c", 0.0099, 0, 0.2465], ["C", "4c", 0.0174, 0.4741, 0.3372], ["C", "4c", 0.0181, 0.8678, 0.2802], ["C", "4c", 0.0309, 0.384, 0.4453], ["C", "4c", 0.0559, 0.0401, 0.8643], ["C", "4c", 0.0763, 0.4757, 0.2322], ["C", "4c", 0.0888, 0.8229, 0.4017], ["C", "4c", 0.1006, 0.8182, 0.9065], ["C", "4c", 0.1044, 0.2931, 0.4498], ["C", "4c", 0.1145, 0.9492, 0.945], ["C", "4c", 0.1214, 0.1992, 0.5579], ["C", "4c", 0.1472, 0.3879, 0.2352], ["C", "4c", 0.1565, 0.724, 0.9856], ["C", "4c", 0.1636, 0.2941, 0.3434], ["C", "4c", 0.1839, 0.9819, 0.0612], ["C", "4c", 0.1912, 0.1097, 0.5596], ["C", "4c", 0.2242, 0.759, 0.0974], ["C", "4c", 0.2357, 0.2016, 0.3498], ["C", "4c", 0.2385, 0.8888, 0.1356], ["C", "4c", 0.2491, 0.1101, 0.4546], ["H", "4c", 0.0562, 0.0671, 0.31], ["H", "4c", 0.0433, 0.6364, 0.7254], ["H", "4c", 0.0635, 0.141, 0.892], ["H", "4c", 0.0638, 0.5478, 0.1496], ["H", "4c", 0.0729, 0.7269, 0.4355], ["H", "4c", 0.0774, 0.1989, 0.6392], ["H", "4c", 0.0931, 0.8887, 0.4912], ["H", "4c", 0.1586, 0.8211, 0.3712], ["H", "4c", 0.145, 0.6243, 0.9554], ["H", "4c", 0.1916, 0.3893, 0.1537], ["H", "4c", 0.1923, 0.0818, 0.0917], ["H", "4c", 0.2024, 0.0378, 0.6427], ["H", "4c", 0.1946, 0.541, 0.5417], ["H", "4c", 0.2081, 0.4149, 0.7752], ["H", "4c", 0.2184, 0.7048, 0.7294], ["H", "4c", 0.2337, 0.1859, 0.8416], ["O", "4c", 0.0537, 0.558, 0.6675], ["N", "4c", 0.0354, 0.7809, 0.7945]], "relaxed_in": "r²SCAN+rVV10", "starting_structure": "a measured one from the Crystallography Open Database"}, "values": {"mean_charges_e": {"C": 0.05, "H": 0.09, "O": -1.24, "N": -1.33}, "charges_of_unlike_sites_e": {"C1": -0.03, "C2": 0.58, "C3": 0.61, "C4": 0.02, "C5": -0.05, "C6": -0.05, "C7": -0.03, "C8": 0.49, "C9": -0.03, "C10": -0.01, "C11": -0.06, "C12": -0.05, "C13": -0.05, "C14": -0.02, "C15": -0.04, "C16": -0.06, "C17": -0.04, "C18": -0.06, "C19": -0.04, "C20": -0.03, "H1": 0.09, "H2": 0.63, "H3": 0.06, "H4": 0.05, "H5": 0.06, "H6": 0.04, "H7": 0.04, "H8": 0.06, "H9": 0.06, "H10": 0.05, "H11": 0.06, "H12": 0.04, "H13": 0.08, "H14": 0.08, "H15": 0.04, "H16": 0.06}, "mean_basin_volumes_Å3": {"C": 10.5, "H": 6.3, "O": 16.2, "N": 14.8}}, "ground_state": {"method": "r²SCAN+rVV10", "program": "our DFT code", "energy_above_hull_meV_per_atom": 154, "magnetic_order": "none"}, "notes_on_the_results": {"notes": ["The basins leave out 4% of the cell, where the density is under 0.001 electrons per bohr³.", "The remaining notes are on the crystal's structure and ground state.", "Its volume ends 5% smaller than in the measured structure from which it began. The calculation leaves out thermal and zero-point expansion."]}, "run_times": {"this_property": ["Our DFT code, r²SCAN+rVV10 single point with Bader charges (76 atoms, 60 k-points): 47 s on 16 vCPUs (AMD EPYC)."]}}